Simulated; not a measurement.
{"material": "Ba(110) on AlN(11−20) (wurtzite structure)", "family": "metal films on covalent crystals", "design": {"metal": "Ba(110)", "substrate": "AlN(11-20)"}, "interface": "Ba(110) on AlN(11−20) (wurtzite structure)", "metal_structure": "bcc", "model": "A clean film on a clean face, at 0 K. It is strained to a common cell with at least six of its atoms to a layer, and never to a smaller one or a multiple of that, even where the two lattices match, so it usually meets the face at many different sites. The work of adhesion is the work to part them, or twice the metal's surface energy if that is less. The contact angle follows from it by the Young–Dupré equation.", "method": "r²SCAN+rVV10 with PAW at 450 eV, in the DFT code. The learned potential PET-MAD searched for the face's reconstruction and the film's placing, and DFT relaxed the lowest that it found, with the ceramic's lower half held and the film's outer layers rigid. There is no dipole correction. Each material's crystal and surface energy, and an insulator's band edges, were calculated once beforehand, and aren't among this design's timed runs.", "check_against_measurements": {"summary": "This method failed its check. The work of adhesion was compared with published wetting, mostly read at second hand. Nearly all is of liquid drops, whose works were divided by 0.78, the median ratio of the liquids' measured tensions to the calculated surface energies. On 27 pairs, changes were 0.65 J/m² off, where 0.45 was allowed and predicting none gives 0.61, and the values were 0.7 J/m² too high on average, perhaps because the measured faces were oxidised. Changes of metal on one crystal were 0.44 off, against 0.70, and changes of crystal 0.92, against 0.36. The angle was not scored, and the height and the barrier are unchecked. Only six of the listed crystals were compared, and no film of Sb, Bi or a compound.", "properties": {}}, "caution": "Some of these results are doubtful; see the notes after them.", "work_of_adhesion_J_per_m2": 0.8, "work_to_part_J_per_m2": 1.2, "work_to_part_before_sides_relax_J_per_m2": 1.61, "work_to_part_by_PET_MAD_J_per_m2": 1.04, "given_back_as_sides_relax_J_per_m2": {"film": 0.21, "ceramic": 0.2}, "contact_angle_degrees": 0, "metal_surface_energy_J_per_m2": 0.4, "ceramic_surface_energy_mean_of_both_faces_J_per_m2": 2.71, "first_layer_above_highest_ceramic_atom_angstrom": 2.36, "first_layer_to_nearest_ceramic_atom": {"Ba–Al": {"least_angstrom": 3.2, "mean_angstrom": 3.34, "film_atoms": 6, "film_atoms_near_the_least": 6, "near_means_within_angstrom": 0.35}, "Ba–N": {"least_angstrom": 2.58, "mean_angstrom": 2.61, "film_atoms": 6, "film_atoms_near_the_least": 6, "near_means_within_angstrom": 0.35}}, "in_the_top_angstrom_of_a_cell_of_the_bare_face": "2 N and 2 Al", "area_angstrom2": 106.9, "film_principal_strains": [0.0116, -0.0073], "angle_as_laid_between_film_shortest_in_plane_bond_and_face_shortest_repeat_degrees": 55.2, "k_mesh": [5, 1, 1], "electron_barrier_with_HSE06_edges_eV": 2.3, "ceramic_HSE06_gap_on_its_mesh_eV": 5.63, "barrier_range_over_the_middle_atoms_eV": 0.45, "barrier_definition": "The bulk's HSE06 conduction edge, lined up on the electrostatic potential at the slab's middle atoms, less the slab's r²SCAN+rVV10 Fermi level. The range is the span of those atoms' line-ups. That span is between single sites of a thin, relaxed slab, and isn't the mean's error. In 173 test designs the innermost atoms alone moved the mean by at most about 0.25 eV.", "bulk_HSE06_and_r2SCAN_edges_seconds_on_16_CPUs": 20, "structure_relaxed_by_PET_MAD": {"cell_angstrom": [[0.0, 4.973, 0.0], [-21.498, 0.0, 0.0], [0.0, 0.0, 32.036]], "elements": ["Al", "Al", "Al", "Al", "Al", "Al", "Al", "Al", "N", "N", "N", "N", "N", "N", "N", "N", "Al", "Al", "Al", "Al", "N", "N", "N", "N", "Al", "Al", "Al", "Al", "N", "N", "N", "N", "Al", "Al", "Al", "Al", "N", "N", "N", "N", "Al", "Al", "Al", "Al", "N", "N", "N", "N", "Al", "Al", "Al", "Al", "Al", "Al", "Al", "Al", "N", "N", "N", "N", "N", "N", "N", "N", "Al", "Al", "Al", "Al", "Al", "Al", "Al", "Al", "N", "N", "N", "N", "N", "N", "N", "N", "Al", "Al", "Al", "Al", "N", "N", "N", "N", "Al", "Al", "Al", "Al", "N", "N", "N", "N", "Ba", "Ba", "Ba", "Ba", "Ba", "Ba", "Ba", "Ba", "Ba", "Ba", "Ba", "Ba", "Ba", "Ba", "Ba", "Ba", "Ba", "Ba", "Ba", "Ba", "Ba", "Ba", "Ba", "Ba"], "positions_angstrom": [[-0.736, 4.888, 5.665], [-6.111, 4.888, 5.665], [-11.485, 4.888, 5.665], [-16.86, 4.888, 5.665], [-4.64, 2.401, 5.665], [-10.015, 2.401, 5.665], [-15.389, 2.401, 5.665], [-20.764, 2.401, 5.665], [-0.895, 3.124, 5.5], [-6.269, 3.124, 5.5], [-11.644, 3.124, 5.5], [-17.018, 3.124, 5.5], [-4.481, 0.638, 5.5], [-9.856, 0.638, 5.5], [-15.23, 0.638, 5.5], [-20.605, 0.638, 5.5], [-3.575, 0.017, 6.987], [-8.949, 0.017, 6.987], [-14.324, 0.017, 6.987], [-19.698, 0.017, 6.987], [-3.582, 3.092, 7.018], [-8.956, 3.092, 7.018], [-14.33, 3.092, 7.018], [-19.705, 3.092, 7.018], [-1.8, 2.504, 6.987], [-7.175, 2.504, 6.987], [-12.549, 2.504, 6.987], [-17.924, 2.504, 6.987], [-1.794, 0.606, 7.019], [-7.168, 0.606, 7.019], [-12.542, 0.606, 7.019], [-17.917, 0.606, 7.019], [-0.896, 0.004, 8.59], [-6.27, 0.004, 8.59], [-11.645, 0.004, 8.59], [-17.019, 0.004, 8.59], [-0.896, 3.078, 8.59], [-6.27, 3.078, 8.59], [-11.645, 3.078, 8.59], [-17.019, 3.078, 8.59], [-4.479, 2.49, 8.59], [-9.853, 2.49, 8.59], [-15.228, 2.49, 8.59], [-20.602, 2.49, 8.59], [-4.479, 0.592, 8.59], [-9.853, 0.592, 8.59], [-15.228, 0.592, 8.59], [-20.602, 0.592, 8.59], [-3.591, -0.005, 10.136], [-8.956, -0.005, 10.135], [-14.314, -0.001, 10.113], [-19.703, 0.01, 10.101], [-1.809, 2.486, 10.112], [-7.166, 2.481, 10.134], [-12.532, 2.481, 10.135], [-17.917, 2.496, 10.101], [-3.591, 3.069, 10.155], [-8.965, 3.066, 10.162], [-14.333, 3.076, 10.147], [-19.707, 3.086, 10.16], [-1.789, 0.59, 10.148], [-7.157, 0.58, 10.163], [-12.532, 0.583, 10.155], [-17.912, 0.599, 10.161], [-0.902, -0.002, 11.691], [-6.261, -0.017, 11.734], [-11.65, -0.019, 11.73], [-16.979, 0.027, 11.715], [-4.471, 2.468, 11.732], [-9.86, 2.469, 11.734], [-15.219, 2.484, 11.692], [-20.64, 2.514, 11.714], [-0.898, 3.083, 11.687], [-6.254, 3.062, 11.722], [-11.655, 3.057, 11.736], [-17.02, 3.106, 11.703], [-4.465, 0.571, 11.739], [-9.868, 0.574, 11.723], [-15.223, 0.596, 11.691], [-20.599, 0.62, 11.703], [-3.492, 4.883, 13.196], [-8.901, 4.882, 13.16], [-14.281, 4.885, 13.137], [-19.469, 4.891, 12.953], [-3.548, 3.05, 13.258], [-8.937, 3.056, 13.266], [-14.364, 3.058, 13.262], [-19.752, 3.156, 13.253], [-1.84, 2.4, 13.132], [-7.219, 2.397, 13.158], [-12.629, 2.395, 13.19], [-18.148, 2.404, 12.956], [-1.756, 0.574, 13.263], [-7.186, 0.572, 13.264], [-12.573, 0.565, 13.257], [-17.868, 0.67, 13.255], [-6.565, -0.015, 15.669], [-3.802, 2.443, 15.715], [-12.311, -0.046, 15.712], [-9.545, 2.471, 15.673], [-21.917, -0.157, 15.336], [-15.699, 2.328, 15.341], [-6.368, 2.337, 19.543], [-2.807, -0.156, 19.434], [-13.318, 2.338, 19.442], [-9.742, -0.148, 19.538], [-20.683, 2.329, 19.317], [-16.936, -0.15, 19.336], [-6.27, -0.152, 22.994], [-2.687, 2.334, 22.994], [-13.436, -0.152, 22.994], [-9.853, 2.334, 22.994], [-20.602, -0.152, 22.994], [-17.019, 2.334, 22.994], [-6.27, 2.334, 26.536], [-2.687, -0.152, 26.536], [-13.436, 2.334, 26.536], [-9.853, -0.152, 26.536], [-20.602, 2.334, 26.536], [-17.019, -0.152, 26.536]]}, "structure_relaxed_by_DFT": {"cell_angstrom": [[0.0, 4.973, 0.0], [-21.498, 0.0, 0.0], [0.0, 0.0, 32.036]], "elements": ["Al", "Al", "Al", "Al", "Al", "Al", "Al", "Al", "N", "N", "N", "N", "N", "N", "N", "N", "Al", "Al", "Al", "Al", "N", "N", "N", "N", "Al", "Al", "Al", "Al", "N", "N", "N", "N", "Al", "Al", "Al", "Al", "N", "N", "N", "N", "Al", "Al", "Al", "Al", "N", "N", "N", "N", "Al", "Al", "Al", "Al", "Al", "Al", "Al", "Al", "N", "N", "N", "N", "N", "N", "N", "N", "Al", "Al", "Al", "Al", "Al", "Al", "Al", "Al", "N", "N", "N", "N", "N", "N", "N", "N", "Al", "Al", "Al", "Al", "N", "N", "N", "N", "Al", "Al", "Al", "Al", "N", "N", "N", "N", "Ba", "Ba", "Ba", "Ba", "Ba", "Ba", "Ba", "Ba", "Ba", "Ba", "Ba", "Ba", "Ba", "Ba", "Ba", "Ba", "Ba", "Ba", "Ba", "Ba", "Ba", "Ba", "Ba", "Ba"], "positions_angstrom": [[-0.736, 4.888, 5.665], [-6.111, 4.888, 5.665], [-11.485, 4.888, 5.665], [-16.86, 4.888, 5.665], [-4.64, 2.401, 5.665], [-10.015, 2.401, 5.665], [-15.389, 2.401, 5.665], [-20.764, 2.401, 5.665], [-0.895, 3.124, 5.5], [-6.269, 3.124, 5.5], [-11.644, 3.124, 5.5], [-17.018, 3.124, 5.5], [-4.481, 0.638, 5.5], [-9.856, 0.638, 5.5], [-15.23, 0.638, 5.5], [-20.605, 0.638, 5.5], [-3.575, 0.017, 6.987], [-8.949, 0.017, 6.987], [-14.324, 0.017, 6.987], [-19.698, 0.017, 6.987], [-3.582, 3.092, 7.018], [-8.956, 3.092, 7.018], [-14.33, 3.092, 7.018], [-19.705, 3.092, 7.018], [-1.8, 2.504, 6.987], [-7.175, 2.504, 6.987], [-12.549, 2.504, 6.987], [-17.924, 2.504, 6.987], [-1.794, 0.606, 7.019], [-7.168, 0.606, 7.019], [-12.542, 0.606, 7.019], [-17.917, 0.606, 7.019], [-0.896, 0.004, 8.59], [-6.27, 0.004, 8.59], [-11.645, 0.004, 8.59], [-17.019, 0.004, 8.59], [-0.896, 3.078, 8.59], [-6.27, 3.078, 8.59], [-11.645, 3.078, 8.59], [-17.019, 3.078, 8.59], [-4.479, 2.49, 8.59], [-9.853, 2.49, 8.59], [-15.228, 2.49, 8.59], [-20.602, 2.49, 8.59], [-4.479, 0.592, 8.59], [-9.853, 0.592, 8.59], [-15.228, 0.592, 8.59], [-20.602, 0.592, 8.59], [-3.591, -0.002, 10.152], [-8.958, -0.004, 10.143], [-14.312, 0.001, 10.128], [-19.704, 0.005, 10.105], [-1.811, 2.487, 10.128], [-7.165, 2.483, 10.144], [-12.532, 2.484, 10.152], [-17.917, 2.491, 10.105], [-3.59, 3.072, 10.14], [-8.964, 3.069, 10.143], [-14.334, 3.078, 10.13], [-19.706, 3.081, 10.135], [-1.789, 0.592, 10.13], [-7.159, 0.582, 10.143], [-12.533, 0.586, 10.14], [-17.916, 0.595, 10.135], [-0.914, 0.006, 11.701], [-6.256, -0.005, 11.726], [-11.662, -0.006, 11.747], [-16.978, 0.023, 11.7], [-4.462, 2.481, 11.747], [-9.868, 2.481, 11.726], [-15.21, 2.493, 11.701], [-20.644, 2.51, 11.699], [-0.896, 3.091, 11.668], [-6.25, 3.072, 11.697], [-11.66, 3.068, 11.724], [-17.018, 3.101, 11.674], [-4.464, 0.583, 11.724], [-9.874, 0.586, 11.696], [-15.227, 0.605, 11.668], [-20.603, 0.615, 11.674], [-3.508, 4.931, 13.252], [-8.918, 4.916, 13.168], [-14.32, 4.938, 13.19], [-19.499, 4.898, 12.972], [-3.542, 3.076, 13.242], [-8.935, 3.078, 13.224], [-14.371, 3.085, 13.235], [-19.741, 3.144, 13.216], [-1.804, 2.451, 13.189], [-7.202, 2.432, 13.175], [-12.615, 2.444, 13.252], [-18.123, 2.411, 12.972], [-1.752, 0.599, 13.235], [-7.189, 0.592, 13.224], [-12.58, 0.589, 13.244], [-17.881, 0.658, 13.216], [-6.514, 0.078, 15.657], [-3.622, 2.561, 15.823], [-12.513, 0.074, 15.827], [-9.61, 2.563, 15.656], [-21.849, 0.04, 15.37], [-15.78, 2.526, 15.367], [-6.343, 2.426, 19.495], [-2.761, -0.061, 19.451], [-13.366, 2.427, 19.451], [-9.782, -0.06, 19.491], [-20.666, 2.424, 19.282], [-16.96, -0.061, 19.286], [-6.27, -0.11, 22.983], [-2.686, 2.376, 22.983], [-13.436, -0.11, 22.983], [-9.852, 2.376, 22.983], [-20.601, -0.11, 22.983], [-17.018, 2.376, 22.983], [-6.27, 2.376, 26.525], [-2.686, -0.11, 26.525], [-13.435, 2.376, 26.525], [-9.852, -0.11, 26.525], [-20.601, 2.376, 26.525], [-17.018, -0.11, 26.525]]}, "work_of_adhesion_is_capped": "The calculated work to part is larger than the metal's own work of cohesion, so the work of adhesion is the latter. The work to part is the interface's, and a margin of under about 0.1 J/m² doesn't settle which would break first.", "notes_on_the_results": {"warnings": ["The first layer's atoms have moved sideways against one another by 0.9 Å in rms, so that layer has turned or rearranged under the rest of the film, and the results are for that structure. In PET-MAD this placing takes 1.04 J/m² to part, against a median of 0.98 for all 16."]}, "run_times": ["search of a film's placings with PET-MAD (120 atoms): 77 s on 16 vCPUs (Intel Xeon).", "r²SCAN+rVV10 relaxation of a slab, 5 runs (24 to 120 atoms): 28 to 394 s each on 16 vCPUs (Intel Xeon).", "r²SCAN+rVV10 levels of a slab (120 atoms): 51 s on 16 vCPUs (Intel Xeon)."]}